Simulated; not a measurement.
{"formula": "AlPS4", "space_group": "I222", "property": "lattice thermal conductivity", "of": {"temperature_K": 300}, "method": {"name": "the phonons' Boltzmann equation with three-phonon, four-phonon and isotope scattering, and wave-like tunnelling between branches, on forces from r²SCAN+rVV10", "program": "The DFT code, phono3py 4.13 and FourPhonon 1.3, with our own scripts for the force constants", "known_error": "In our test of r²SCAN+rVV10 near 300 K on 14 crystals of layers or chains, and none of molecules, it was typically a factor of 1.4 from the measured value, and mostly too high."}, "notes": ["The crystal is taken as perfectly ordered, and any mixing of its elements on one kind of site, as in a solid solution, would usually lower the conductivity, and greatly if their masses differ widely.", "The conductivity is a mean over directions, for the perfect lattice as it is at 0 K, whether or not that survives to this temperature.", "The force constants were fitted to the forces in 244 randomly displaced supercells, with Born charges found by perturbation theory with r²SCAN.", "Across weak bonds the value is the least sure: in three layered crystals, other random supercells moved it by 11 to 24%, and the ratio of the best direction to the worst by up to 37%.", "The strongest bonds set the cubic forces' share, which says little of a loosely held atom.", "The carriers' medians are weighted by the heat that each mode carries, and that of the free path needn't be the product of the other two. These medians follow whichever modes still carry the heat, so more scattering can raise them.", "The carriers' speed along a direction is only its part that way, and the figures that name no direction are of the mean.", "Branches are counted from the lowest at each wavevector.", "The phonons' mesh has 2,002 wavevectors, and a listed mode's share of the heat is that of all its equivalent wavevectors together. The modes nearest Γ also stand for the longer waves that the mesh misses, so their shares, and those of the lowest frequencies, depend on the mesh. The four-phonon rates are sampled at random, so the lifetime and share of a mode that is scattered mostly that way can be far off.", "Tunnelling between branches is in the conductivity, and is left out of the shares of the heat and of the medians.", "The grains' walls are taken to scatter every phonon. The values by axis within one grain have the bulk crystal's tunnelling.", "Wavevectors q are in the reciprocal axes of the conventional cell.", "The remaining notes are on the crystal's structure and ground state.", "The gap in r²SCAN+rVV10 is typically 20 to 30% too narrow, by our tests."], "values": {"conductivity_W_per_m_K": 6.9, "conductivity_by_axis_W_per_m_K": {"a": 19, "b": 0.7, "c": 0.97}, "isotopically_pure_conductivity_W_per_m_K": 7.0, "conductivity_in_100_nm_grains_W_per_m_K": 5.3, "conductivity_by_axis_within_one_100_nm_grain_W_per_m_K": {"a": 15, "b": 0.59, "c": 0.81}, "frequency_below_which_heat_is_carried_in_100_nm_grains_cm-1": {"50%": 165, "90%": 314}, "percent_of_heat_by_the_lowest_three_branches_in_100_nm_grains": 26, "lattice_thermal_diffusivity_mm2_per_s": 5.0, "isochoric_heat_capacity_MJ_per_m3_K": 1.39, "heat_carriers": {"median_free_path_nm": 21, "median_speed_km_per_s": 5.0, "median_lifetime_ps": 3.8, "percent_of_heat_capacity_that_carries_half_the_heat": 3.5}, "heat_carriers_along_the_best_direction": {"median_speed_km_per_s": 5.0, "median_lifetime_ps": 3.7, "percent_of_heat_capacity_that_carries_half_the_heat": 2.8}, "heat_carriers_along_the_worst_direction": {"median_speed_km_per_s": 1.3, "median_lifetime_ps": 4.9, "percent_of_heat_capacity_that_carries_half_the_heat": 0.82}, "frequency_below_which_heat_is_carried_cm-1": {"50%": 137, "90%": 312}, "percent_of_heat_by_frequency_cm-1": {"0 to 50": 27, "50 to 100": 8, "100 to 150": 18, "150 to 200": 12, "200 to 250": 7, "250 to 300": 15, "300 to 350": 7, "350 to 400": 2, "over 400": 4}, "percent_of_heat_by_branch": {"1": 6, "2": 9, "3": 17, "4": 14, "5": 2, "6": 5, "7 to 18": 48}, "modes_that_carry_the_most_heat": [{"branch": 3, "at": "q = (1/13, 1/11, 1/7)", "equivalent_wavevectors": 8, "frequency_cm-1": 38, "speed_km_per_s": 7.2, "lifetime_ps": 22, "percent_of_heat": 2.8}, {"branch": 3, "at": "q = (1/13, 0, 0)", "equivalent_wavevectors": 2, "frequency_cm-1": 36, "speed_km_per_s": 7.8, "lifetime_ps": 58, "percent_of_heat": 2.4}, {"branch": 3, "at": "q = (1/13, 1/11, 0)", "equivalent_wavevectors": 4, "frequency_cm-1": 36, "speed_km_per_s": 7.7, "lifetime_ps": 30, "percent_of_heat": 2.4}, {"branch": 3, "at": "q = (1/13, 0, 1/7)", "equivalent_wavevectors": 4, "frequency_cm-1": 37, "speed_km_per_s": 7.4, "lifetime_ps": 31, "percent_of_heat": 2.2}, {"branch": 3, "at": "q = (1/13, 2/11, 0)", "equivalent_wavevectors": 4, "frequency_cm-1": 37, "speed_km_per_s": 7.3, "lifetime_ps": 17, "percent_of_heat": 1.0}, {"branch": 3, "at": "q = (1/13, 2/11, 1/7)", "equivalent_wavevectors": 8, "frequency_cm-1": 39, "speed_km_per_s": 6.3, "lifetime_ps": 11, "percent_of_heat": 0.8}, {"branch": 3, "at": "q = (1/13, 0, 2/7)", "equivalent_wavevectors": 4, "frequency_cm-1": 41, "speed_km_per_s": 6.3, "lifetime_ps": 13, "percent_of_heat": 0.5}, {"branch": 3, "at": "q = (1/13, 1/11, 2/7)", "equivalent_wavevectors": 8, "frequency_cm-1": 42, "speed_km_per_s": 5.8, "lifetime_ps": 7.7, "percent_of_heat": 0.5}], "heat_capacity_weighted_anharmonic_linewidth_percent_of_frequency": 2.2, "that_linewidth_without_four_phonon_scattering_percent": 1.1, "cubic_forces_at_classical_thermal_displacements_percent_of_harmonic": 15, "four_phonon_percent_of_heat_carrying_phonons_scattering": 26, "tunnelling_percent_of_conductivity": 2}, "structure": {"cell": {"a": 5.652, "b": 5.681, "c": 9.124}, "sites": [["Al", "2a", 0, 0, 0], ["P", "2b", 0.5, 0, 0], ["S", "8k", 0.2233, 0.2941, 0.3765]], "relaxed_in": "r²SCAN+rVV10", "starting_structure": "a calculated one from the Materials Project"}, "ground_state": {"method": "r²SCAN+rVV10", "program": "dft", "energy_above_hull_meV_per_atom": 10, "magnetic_order": "none"}, "notes_on_the_results": {"notes": ["The conductivity would be 56% higher without four-phonon scattering, and 3% lower in the relaxation-time approximation. The rise without four-phonon scattering is more than those collisions' share suggests, partly since it rests on modes with little other scattering, which are sampled coarsely.", "Our own correction for the longest sound waves, which phono3py's mesh samples poorly, gives 4% of the conductivity.", "By the fitted force constants, the lowest optical mode at Γ is 72 cm⁻¹, with 100% of its kinetic energy on S; and the lowest mode of the waves that double the cell, at q = (0, 1/2, 1/2), is 29 cm⁻¹, with 67% of its kinetic energy on S, 17% on P and 16% on Al. Under 40 cm⁻¹ the fit can be off by tens of cm⁻¹, and can hide a weak instability.", "A separate calculation of its harmonic spectrum, by frozen waves, found no imaginary mode at its own wavevectors.", "The remaining notes are on the crystal's structure and ground state.", "The crystal lies 10 meV per atom above another structure of this formula, one built by analogy with a form of GaPS₄, in space group P2_1/c."]}, "run_times": {"this_property": ["Drawing of randomly displaced supercells: 2 s on 4 vCPUs (AMD EPYC).", "r²SCAN+rVV10 single point, 76 runs: from 4 s (30 atoms, 9 k-points) to 12 s (30 atoms, 16 k-points) on 16 vCPUs (AMD EPYC), summing to 9.7 min.", "r²SCAN+rVV10 single point, 172 runs: from 8 s (18 atoms, 12 k-points) to 20 s (30 atoms, 2×2×2 k-mesh) on 4 vCPUs (AMD EPYC), summing to 36 min.", "r²SCAN DFPT permittivity and Born charges with their ground state (6 atoms, 5×5×5 k-mesh, further k-points of its own for the field's response): 6 s on 16 vCPUs (AMD EPYC).", "phono3py and FourPhonon, phonon Boltzmann transport with three-phonon scattering and randomly sampled four-phonon processes, after a fit of force constants to given forces (6 atoms, 2,002 three-phonon q-points): 4.1 min on 16 vCPUs (Intel Xeon).", "Together these used 6.1 vCPU-hours."]}}